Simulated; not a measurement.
{"material": "amorphous SiO₂/largely crystalline HfO₂ with an oxide layer of 50% B and 50% Ca, at 10.9×10¹⁴ cations/cm²", "family": "thinner and thicker dipole layers between amorphous silica and largely crystalline hafnia", "design": {"dopant": "B", "codopant": "Ca", "share": 50, "cations": 12}, "added_cations_1e14_per_cm2": {"B": 5.44, "Ca": 5.44}, "method": "Learned potentials made this structure. NEP89 quenched the two films, and PET-MAD relaxed them, and then, with every mass set to 25 u, melted the middle of the stack at 5000 K, held it at 3200 K for 4.5 ps, cooled it to 1400 K in 9 ps and then to 100 K, and relaxed it. r²SCAN at 500 eV (PAW, Γ point, dipole correction) then relaxed it for up to 12 steps, towards 0.12 eV/Å. Atoms tagged 0 stayed where the potentials put them, and those tagged 2 moved as one body. The undoped stacks' and crystalline oxides' values were calculated beforehand in the DFT code, with the same PAW files. A threshold shift is the vacuum step of a blank, which is the same stack with a layer of HfO₂, less this stack's. The blank's layer has as many cations as this one. What HSE06 adds to the blank is taken from a blank with eight. No cell was tested for whether bonds still join the silica to the hafnia.", "check_against_measurements": "At this dose the method failed its check. With La, Al and Y, mean shifts from the blank were 0.37 V off, where predicting no shift gives 0.29, though the three came out in the measured order. From the stack with no layer, which wasn't the check's zero, they were 0.20 V off. The measured values were interpolated or scaled from other doses, and the other elements and quantities are unchecked at this one. No measured shift was compared for B. No measured shift was compared for Ca.", "limits": "There is no silicon channel, gate metal or fixed charge, and the layer was put at the interface by hand. The potentials have no explicit long-range electrostatics. PET-MAD's energies favour large dipoles more than r²SCAN's do, so it probably exaggerates differences between layers. The slab's free faces can set its gap. The melt's height is fixed by an assumed volume for each oxide, which the added thickness mostly repeats.", "note": "This is one small glass. Its step scatters from glass to glass by 0.6 to 1.2 V, depending on the layer, so only the mean of many is a prediction. A state's shares are as the DFT code divides it among the atoms, and another division would give other shares.", "zero_of_the_shifts": "The blank only adds HfO₂ to HfO₂, which should shift nothing, yet its vacuum step lies 0.41 ± 0.05 V from that of the stack with no layer, for an unknown cause. So the zero of these shifts is unsure by about that much, and those from the blank were mostly more negative than the measured ones.", "threshold_shift_of_all_cells_V": {"mean": -0.853, "standard_error": 0.074, "cells": 128, "mean_from_the_stack_with_no_layer": -0.443}, "r2SCAN": {"vacuum_step_hafnia_less_silica_eV": 0.9, "slab_gap_eV": 4.394, "highest_filled_state_shares": {"Si": 0.0, "O": 0.94, "Hf": 0.06, "Ca": 0.0, "B": 0.0}, "lowest_empty_state_shares": {"Si": 0.26, "O": 0.69, "Hf": 0.01, "Ca": 0.02, "B": 0.02}, "threshold_shift_V": -1.639, "largest_force_left_eV_per_angstrom": 0.1, "dopants": {"B": {"effective_coordination_number": 2.94, "oxygen_bond_angstrom": 1.366, "share_of_its_oxygens_on_Si": 0.44, "share_of_its_oxygens_on_Hf": 0.39}, "Ca": {"effective_coordination_number": 5.44, "oxygen_bond_angstrom": 2.379, "share_of_its_oxygens_on_Si": 0.38, "share_of_its_oxygens_on_Hf": 0.66}}, "Si_O_Si_bridges": 40, "oxygens_on_one_Si": 16, "O_O_bonds": 0}, "structure_from_the_learned_potentials": {"cell_angstrom": [10.5, 10.5, 31.0], "elements": "Si O O Si Si Si Si O O Si Si O Si O O O O O O Si O O Si O O O O Si O Si O Si O O O O O O Si O O O Si O Si O Si Si O Si O Si Si O O Si O O O O O O O Si O Si O O O O O O O O O O Hf O O O O O O Hf Hf O Hf Hf Hf Hf O Hf O O Hf Hf Hf O O O O O O Hf Hf O O O O O O O Hf O O Hf O O O O O Hf O Hf O O O O O O O Hf O Hf O Hf Hf O O O Hf O Hf Hf Ca B O O O B B O O O O O B B O O Ca O O Ca O Ca O B O Ca Ca", "tags": "111001111100101010001101100110101000101010111000011100101001101101110101111211211211111112111211211121221121112122111221211122121221121121112211111111111111111111111111111", "positions_angstrom": [[10.004, 8.945, 17.004], [8.419, 1.423, 13.66], [3.155, 8.046, 11.986], [3.596, 3.694, 6.795], [5.059, 10.08, 8.615], [6.808, 5.24, 13.57], [4.502, 4.987, 15.307], [9.823, 0.086, 16.803], [8.912, 7.919, 16.442], [1.711, 7.262, 11.911], [6.963, 6.134, 8.382], [6.933, 4.547, 8.673], [9.747, 9.218, 11.119], [4.485, 0.013, 5.404], [6.969, 3.614, 13.228], [4.47, 0.942, 7.918], [4.332, 2.48, 12.592], [0.477, 1.61, 8.062], [4.698, 9.013, 7.467], [1.615, 8.083, 7.253], [5.2, 5.42, 13.896], [10.231, 5.839, 9.502], [4.222, 6.594, 6.748], [0.41, 4.36, 11.542], [8.466, 3.684, 10.886], [10.227, 4.294, 7.404], [6.672, 10.283, 8.781], [4.386, 8.954, 11.506], [6.452, 1.214, 11.949], [5.058, 1.201, 6.401], [9.747, 3.936, 13.611], [3.952, 9.093, 6.003], [9.914, 10.216, 9.846], [4.401, 7.62, 5.467], [2.312, 8.982, 6.044], [0.42, 6.954, 7.181], [5.193, 5.696, 16.576], [8.428, 6.353, 7.679], [4.405, 3.168, 9.792], [5.656, 6.439, 7.49], [0.601, 8.387, 11.436], [4.059, 3.789, 8.342], [4.84, 1.254, 11.652], [4.088, 1.596, 10.247], [7.438, 3.363, 9.653], [4.502, 2.638, 5.951], [7.608, 0.792, 7.882], [0.862, 3.185, 7.879], [8.03, 2.126, 8.754], [7.077, 7.396, 11.248], [2.237, 10.103, 14.676], [0.96, 5.055, 10.221], [9.959, 5.845, 7.92], [2.048, 3.235, 6.778], [8.504, 8.158, 11.144], [10.395, 0.1, 8.315], [6.743, 6.964, 9.738], [1.39, 3.783, 9.305], [3.802, 5.15, 6.146], [4.411, 9.438, 9.949], [4.238, 10.394, 12.298], [8.996, 0.065, 7.453], [2.902, 5.161, 15.414], [6.928, 1.995, 13.302], [0.916, 9.347, 8.054], [9.658, 3.498, 12.037], [5.96, 3.084, 10.248], [5.836, 8.292, 11.81], [6.688, 1.162, 6.566], [1.968, 6.219, 10.669], [2.917, 7.122, 7.662], [7.199, 6.096, 12.221], [4.018, 0.73, 21.599], [1.463, 3.437, 20.894], [9.192, 10.322, 20.807], [6.766, 0.343, 25.596], [0.338, 4.231, 19.289], [6.658, 1.963, 20.842], [8.696, 6.12, 23.956], [3.358, 9.088, 19.374], [3.563, 2.138, 19.008], [9.96, 4.079, 23.214], [4.409, 3.401, 21.134], [9.902, 0.712, 18.93], [9.792, 7.358, 19.852], [10.131, 5.515, 20.761], [2.855, 0.465, 20.002], [6.118, 7.943, 19.606], [0.184, 2.444, 22.17], [5.293, 5.92, 24.465], [9.161, 7.632, 21.824], [5.552, 2.396, 22.559], [7.198, 4.583, 21.208], [3.606, 9.511, 24.424], [7.194, 0.035, 20.906], [10.347, 5.997, 22.709], [7.632, 7.698, 23.249], [3.664, 6.309, 18.387], [6.997, 2.696, 16.266], [3.538, 7.491, 16.404], [6.678, 4.921, 25.439], [2.592, 3.829, 13.089], [0.398, 7.621, 23.72], [5.526, 9.962, 24.405], [2.633, 7.387, 20.264], [6.741, 8.598, 21.535], [7.44, 2.786, 23.506], [6.228, 6.191, 22.641], [2.97, 5.433, 20.622], [3.428, 7.86, 21.995], [2.018, 2.583, 23.34], [0.9, 8.206, 20.917], [2.77, 0.655, 23.168], [6.091, 7.99, 24.576], [10.481, 9.079, 14.307], [1.163, 4.5, 14.319], [2.2, 4.18, 18.1], [6.411, 0.375, 22.788], [4.652, 4.207, 23.442], [5.54, 6.077, 20.349], [3.539, 6.651, 24.967], [2.892, 4.186, 22.303], [6.142, 9.981, 19.33], [1.892, 6.369, 16.963], [8.574, 9.377, 23.867], [9.918, 0.911, 23.311], [4.793, 3.372, 15.459], [8.93, 2.507, 25.545], [1.401, 2.744, 15.462], [1.866, 5.746, 22.933], [4.486, 1.397, 23.992], [2.121, 2.236, 17.372], [7.708, 5.738, 14.779], [8.208, 1.036, 24.426], [1.536, 0.509, 18.407], [10.275, 9.41, 22.535], [8.332, 4.162, 24.641], [9.609, 2.641, 20.436], [5.928, 3.699, 18.711], [8.075, 1.475, 18.633], [2.489, 7.779, 23.723], [1.484, 9.71, 23.472], [7.712, 3.377, 19.639], [4.088, 4.283, 19.325], [2.928, 9.53, 16.939], [5.957, 2.606, 15.468], [9.295, 10.185, 12.34], [1.017, 8.277, 16.744], [0.131, 2.522, 18.009], [9.272, 0.979, 12.631], [1.112, 9.56, 14.493], [1.328, 0.678, 21.329], [8.922, 4.562, 18.519], [1.202, 6.477, 13.233], [7.897, 7.271, 19.209], [10.0, 1.897, 11.947], [4.522, 6.866, 17.257], [3.504, 3.536, 12.189], [0.402, 5.59, 15.822], [3.638, 4.053, 10.933], [9.252, 2.236, 16.067], [3.66, 1.132, 16.605], [9.95, 9.065, 18.666], [3.306, 1.603, 14.469], [5.911, 1.563, 14.501], [9.604, 7.012, 14.48], [5.593, 7.674, 17.713], [6.313, 5.577, 21.378], [0.869, 6.399, 18.784], [7.527, 6.172, 17.073], [5.728, 1.437, 18.021]]}, "structure_after_r2SCAN": {"cell_angstrom": [10.5, 10.5, 31.0], "elements": "Si O O Si Si Si Si O O Si Si O Si O O O O O O Si O O Si O O O O Si O Si O Si O O O O O O Si O O O Si O Si O Si Si O Si O Si Si O O Si O O O O O O O Si O Si O O O O O O O O O O Hf O O O O O O Hf Hf O Hf Hf Hf Hf O Hf O O Hf Hf Hf O O O O O O Hf Hf O O O O O O O Hf O O Hf O O O O O Hf O Hf O O O O O O O Hf O Hf O Hf Hf O O O Hf O Hf Hf Ca B O O O B B O O O O O B B O O Ca O O Ca O Ca O B O Ca Ca", "tags": "111001111100101010001101100110101000101010111000011100101001101101110101111211211211111112111211211121221121112122111221211122121221121121112211111111111111111111111111111", "positions_angstrom": [[9.721, 9.69, 17.091], [8.146, 1.598, 13.689], [3.099, 8.046, 11.906], [3.596, 3.694, 6.795], [5.059, 10.08, 8.615], [6.766, 5.572, 13.701], [4.392, 5.597, 15.398], [9.534, 0.823, 16.85], [8.66, 8.668, 16.441], [1.593, 7.413, 11.816], [6.963, 6.134, 8.382], [6.933, 4.547, 8.673], [9.656, 9.388, 11.13], [4.485, 0.013, 5.404], [6.849, 3.93, 13.357], [4.47, 0.942, 7.918], [3.706, 2.414, 12.646], [0.477, 1.61, 8.062], [4.698, 9.013, 7.467], [1.615, 8.083, 7.253], [5.166, 5.867, 13.978], [10.16, 5.786, 9.508], [4.222, 6.594, 6.748], [0.404, 4.312, 11.546], [8.415, 3.675, 10.947], [10.227, 4.294, 7.404], [6.672, 10.283, 8.781], [4.33, 8.97, 11.466], [6.085, 1.517, 12.177], [5.058, 1.201, 6.401], [9.682, 4.167, 13.664], [3.952, 9.093, 6.003], [9.884, 10.366, 9.854], [4.401, 7.62, 5.467], [2.312, 8.982, 6.044], [0.42, 6.954, 7.181], [5.013, 6.506, 16.571], [8.428, 6.353, 7.679], [4.365, 3.211, 9.834], [5.656, 6.439, 7.49], [0.552, 8.595, 11.345], [4.059, 3.789, 8.342], [4.518, 1.308, 11.786], [4.001, 1.658, 10.279], [7.42, 3.364, 9.671], [4.502, 2.638, 5.951], [7.608, 0.792, 7.882], [0.862, 3.185, 7.879], [8.03, 2.126, 8.754], [7.07, 7.485, 11.227], [2.208, 10.742, 14.859], [0.91, 5.043, 10.233], [9.959, 5.845, 7.92], [2.048, 3.235, 6.778], [8.466, 8.282, 11.049], [10.395, 0.1, 8.315], [6.742, 6.943, 9.749], [1.39, 3.783, 9.305], [3.802, 5.15, 6.146], [4.35, 9.462, 9.913], [4.117, 10.35, 12.293], [8.996, 0.065, 7.453], [2.78, 5.722, 15.475], [6.689, 2.31, 13.451], [0.916, 9.347, 8.054], [9.606, 3.586, 12.138], [5.928, 3.112, 10.228], [5.802, 8.361, 11.749], [6.688, 1.162, 6.566], [1.839, 6.285, 10.643], [2.917, 7.122, 7.662], [7.257, 6.298, 12.307], [3.66, 1.486, 21.791], [1.1, 4.313, 21.069], [8.867, 11.163, 20.949], [6.407, 1.255, 25.777], [-0.07, 5.06, 19.474], [6.275, 2.86, 21.054], [8.337, 7.031, 24.137], [3.036, 9.853, 19.548], [3.137, 2.938, 19.256], [9.601, 4.991, 23.396], [4.014, 4.228, 21.347], [9.493, 1.46, 19.024], [9.436, 8.203, 20.028], [9.803, 6.4, 20.937], [2.485, 1.238, 20.228], [5.765, 8.824, 19.744], [-0.181, 3.354, 22.353], [4.935, 6.831, 24.647], [8.814, 8.516, 21.994], [5.211, 3.313, 22.775], [6.781, 5.489, 21.353], [3.248, 10.422, 24.605], [6.848, 0.937, 21.052], [9.987, 6.904, 22.897], [7.274, 8.609, 23.431], [3.39, 6.9, 18.406], [6.894, 3.212, 16.393], [3.198, 8.167, 16.508], [6.319, 5.832, 25.621], [2.585, 4.307, 13.196], [0.039, 8.532, 23.901], [5.167, 10.874, 24.587], [2.285, 8.223, 20.499], [6.418, 9.497, 21.674], [7.081, 3.698, 23.688], [5.873, 7.102, 22.825], [2.618, 6.273, 20.772], [3.079, 8.745, 22.186], [1.659, 3.494, 23.522], [0.561, 9.087, 21.056], [2.411, 1.566, 23.35], [5.733, 8.902, 24.757], [10.719, 9.408, 14.118], [1.079, 5.041, 14.387], [1.775, 4.939, 18.252], [6.052, 1.287, 22.97], [4.293, 5.118, 23.624], [5.143, 7.035, 20.555], [3.181, 7.563, 25.149], [2.532, 5.08, 22.509], [5.745, 10.852, 19.505], [1.608, 7.032, 17.115], [8.216, 10.288, 24.048], [9.56, 1.823, 23.492], [4.714, 3.994, 15.681], [8.572, 3.418, 25.726], [1.162, 3.351, 15.648], [1.508, 6.657, 23.115], [4.128, 2.309, 24.174], [1.732, 2.959, 17.623], [7.648, 6.112, 14.912], [7.849, 1.947, 24.608], [1.149, 1.255, 18.641], [9.916, 10.321, 22.731], [7.973, 5.074, 24.822], [9.207, 3.602, 20.655], [5.527, 4.504, 18.87], [7.66, 2.221, 18.97], [2.131, 8.69, 23.905], [1.126, 10.621, 23.653], [7.318, 4.235, 19.843], [3.672, 5.032, 19.511], [2.675, 10.214, 17.18], [5.839, 3.17, 15.625], [9.031, 10.306, 12.341], [0.723, 9.018, 16.865], [-0.286, 3.277, 18.161], [9.049, 1.094, 12.73], [1.218, 10.046, 14.5], [0.988, 1.575, 21.547], [8.526, 5.423, 18.704], [0.981, 6.725, 13.137], [7.547, 8.136, 19.344], [9.927, 1.976, 12.191], [4.228, 7.56, 17.335], [3.28, 3.69, 12.248], [0.264, 6.212, 15.809], [3.61, 4.124, 10.982], [9.156, 2.947, 15.96], [3.333, 1.858, 16.936], [9.567, 9.835, 18.739], [3.111, 2.318, 14.816], [5.662, 2.092, 14.697], [9.418, 7.61, 14.6], [5.211, 8.442, 17.865], [5.921, 6.505, 21.56], [0.499, 7.194, 18.889], [7.246, 6.965, 17.238], [5.364, 2.246, 18.22]]}, "run_times": ["melt and quench of 2 cells with the learned potential PET-MAD, 64 runs (171 atoms): 2,069 to 6,524 s each on 4 vCPUs (AMD EPYC, Intel Xeon).", "r²SCAN relaxation, 128 runs (171 atoms): 123 to 849 s each on 16 vCPUs (AMD EPYC, Intel Xeon).", "HSE06 single point, 4 runs (171 atoms): 473 to 707 s each on 16 vCPUs (AMD EPYC)."]}